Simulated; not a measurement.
{"formula": "NpCo2Ge2", "space_group": "I4/mmm", "property": "a calculation that gave no result", "of": {"calculation": "a calculation of field gradients", "settings": {"element": "Co", "spin_orbit": false}}, "method": {"name": "a calculation of field gradients, for the crystal as relaxed in r²SCAN", "program": "dft"}, "notes": ["The remaining notes are on the crystal's structure and ground state.", "A partly filled 5f shell has several states in r²SCAN, and a calculation can end in one that is up to 0.1 eV per atom above the lowest, with another gap and another ranking of the magnetic orders. In our tests, r²SCAN's volumes for metals with moments on uranium, plutonium or americium ran from 6% too small to 15% too large.", "The ground state's moments on neptunium are the spins alone, without the orbital moments that spin–orbit coupling brings. The real moments on neptunium, and their order, may be quite different, and in many such metals they vanish.", "DFT can miss strong correlation in the 5f bands of neptunium, so the real states at the Fermi level may be quite different.", "r²SCAN can give a metal moments that are too large, or that the real one lacks, and can choose the wrong order."], "caution": "The crystal's structure or ground state is in some doubt; see the notes after the results.", "structure": {"cell": {"a": 4.082, "c": 9.753}, "sites": [["Np", "2a", 0, 0, 0], ["Co", "4d", 0, 0.5, 0.25], ["Ge", "4e", 0, 0, 0.3682]], "relaxed_in": "r²SCAN", "starting_structure": "a calculated one from the Materials Project"}, "ground_state": {"method": "r²SCAN", "program": "dft", "energy_above_hull_meV_per_atom": 0, "magnetic_order": "antiferromagnetic"}, "notes_on_the_results": {"notes": ["It was stopped before it finished.", "The remaining notes are on the crystal's structure and ground state.", "In its magnetic order, a distortion strains the crystal by up to 1.6% and shifts atoms by up to 0.02 Å, which is averaged out in the structure that is given."]}, "run_times": {"this_calculation": ["r²SCAN single point with electric field gradients, with its SCF unconverged, 4 runs (10 atoms, spin-polarised): from 6.8 min (1,188 k-points) to 26 min (2,400 k-points) on 16 vCPUs (AMD EPYC), summing to 62 min.", "r²SCAN single point with electric field gradients, out of memory (10 atoms, 2,400 k-points, spin-polarised): 5 s on 32 vCPUs (AMD EPYC).", "Together these used 17 vCPU-hours."]}}